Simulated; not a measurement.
{"formula": "Li2ZrF6", "space_group": "P-31m", "property": "a first look at the phonon spectrum and its stability", "method": {"name": "harmonic phonons in a learned potential, starting from the crystal as relaxed in r²SCAN", "program": "the learned potential PET-MAD", "settings": {"potential": "PET-MAD"}, "run_in": "PET-MAD", "by_quantity": ["standard entropy: PET-MAD, harmonic, on a structure that the potential relaxed and DFT didn't, at 298 K", "heat capacity: PET-MAD, harmonic, at constant volume, on a structure that the potential relaxed and DFT didn't, at 298 K", "highest phonon at Γ without LO–TO splitting: PET-MAD, harmonic, on a structure that the potential relaxed and DFT didn't"], "in_general": "The potential, and not DFT, relaxes the crystal. Force constants come from moving each atom in a supercell. A potential has no electric fields or spins, so the LO–TO splitting is missing. In PET-MAD, 14 of 217 non-magnetic crystals known at room temperature have imaginary modes, and nine in ten of the stable ones' entropies lie within 8% of measured ones (CRC Handbook; Robie and Hemingway, 1995). The potential gives the forces, and no DFT is run. Our own scripts relax the crystal, and find the force constants and frequencies at the calculated wavevectors. phonopy interpolates, and the scripts sum over its modes."}, "notes": ["Harmonic phonons in the learned potential PET-MAD, which learned r²SCAN, from moving each atom in a supercell at least 13 Å across. The potential itself relaxed the crystal, to 10.97 Å³ per atom, and every value here is for that structure, which DFT didn't relax. The potential has no electric fields, so a polar insulator's LO–TO splitting is missing, and the top of its spectrum may be too low.", "Dispersion: every mode's frequency in cm⁻¹ along three lines from Γ, in the reciprocal axes of the conventional cell, up to the wave that doubles the primitive cell. A point with * is interpolated."], "caution": "Some of these results are doubtful; see the notes after them.", "values": {"has_no_imaginary_phonon_by_a_learned_potential": true, "lowest_optical_phonon_at_Γ_(negative_if_imaginary)_by_a_learned_potential_in_cm⁻¹": 161, "highest_phonon_at_Γ_without_the_LO_shift_by_a_learned_potential_in_cm⁻¹": 573, "lowest_phonon_among_the_waves_that_double_the_cell_(negative_if_imaginary)_by_a_learned_potential_in_cm⁻¹": 79, "most_imaginary_phonon_(negative_or_0_if_there_is_none)_by_a_learned_potential_in_cm⁻¹": 0, "top_of_the_phonon_spectrum_by_a_learned_potential_in_cm⁻¹": 638, "mean_phonon_frequency_by_a_learned_potential_in_cm⁻¹": 292, "ratio_of_the_lowest_phonon_gap's_upper_edge_to_its_lower_(1_if_there_is_no_gap)_by_a_learned_potential": 1, "zero-point_energy_by_a_learned_potential_in_meV_per_atom": 54.2, "vibrational_entropy_at_298_K_by_a_learned_potential_in_J/(K·mol_of_atoms)": 22.3, "harmonic_heat_capacity_at_298_K_by_a_learned_potential_in_J/(K·mol_of_atoms)": 20.8}, "structure": {"cell": {"a": 4.951, "c": 4.642}, "sites": [["Li", "2c", "1/3", "2/3", 0], ["Zr", "1b", 0, 0, 0.5], ["F", "6k", 0.3304, 0, 0.2431]], "relaxed_in": "r²SCAN", "starting_structure": "a measured one from the Crystallography Open Database"}, "notes_on_the_results": {"notes": ["Stability: no mode is imaginary at the wavevectors that were calculated. Between them the interpolation dips to 27i cm⁻¹ in a few modes, which is probably its own error.", "At Γ the optical modes are at 161, 162 (×2), 168 (×2), 204, 235 (×2), 244 (×2), 264, 277, 291, 315 (×2), 334, 385 (×2), 441 (×2), 470 (×2), 489 and 573 cm⁻¹. The whole spectrum's top is 638 cm⁻¹.", "On the zone's boundary, where a wave doubles the cell, the lowest mode at each point is 79 cm⁻¹ at L, 89 cm⁻¹ at M and 100 cm⁻¹ at A. The softest has 66% of its kinetic energy on Zr and 26% on F, and moves the atoms mostly perpendicular to c. Zr moves furthest.", "The spectrum has no gap wider than 6 cm⁻¹.", "The mean frequency is 292 cm⁻¹. By element it is 345 for Li, 226 for Zr and 285 for F. At 298 K the root-mean-square displacement along one axis, averaged over all directions, is 0.160 Å for Li, 0.131 Å for Zr and 0.144 Å for F. No displacement here counts as a value, and each may be far off, since they rest on the longest waves, which the interpolation makes too soft.", "The zero-point energy is 54.2 meV per atom, and the vibrational free energy, with it, is 23 meV per atom at 298 K, −73 at 600 K and −259 at 1000 K. At 298 K the entropy is 22.3 and the heat capacity at constant volume 20.8 J/(K·mol of atoms), which is 83% of 3R. These leave out anharmonicity, thermal expansion and any part of the electrons or spins.", "Along (ζ, 0, 0), ζ = 0: 0 (×3), 161, 162 (×2), 168 (×2), 204, 235 (×2), 244 (×2), 264, 277, 291, 315 (×2), 334, 385 (×2), 441 (×2), 470 (×2), 489, 573; ζ = 1/4*: 29, 56, 66, 140, 161, 165, 179, 187, 200, 213, 223, 234, 243, 267, 284, 290, 309, 342, 345, 396, 407, 435, 466, 481, 504, 547, 573; ζ = 1/2: 89, 107, 119, 130, 146, 164, 165, 190, 203, 204, 232, 241, 244, 246, 288, 301, 306, 325, 337, 382, 410, 438, 449, 509, 514, 585, 587.", "Along (ζ, ζ, 0), ζ = 0: as above; ζ = 1/3*: 105 (×2), 126 (×2), 129, 131, 179, 184, 221 (×2), 231 (×2), 257 (×2), 267, 298, 309 (×2), 356 (×2), 417, 434 (×2), 488, 569 (×2), 597; ζ = 1/2: 89, 107, 119, 130, 146, 164, 165, 190, 203, 204, 232, 241, 244, 246, 288, 301, 306, 325, 337, 382, 410, 438, 449, 509, 514, 585, 587.", "Along (0, 0, ζ), ζ = 0: as above; ζ = 1/4*: 81 (×2), 109, 148 (×2), 162 (×2), 206, 214, 229 (×2), 261, 264 (×2), 274, 280, 321 (×2), 385 (×2), 431, 432 (×2), 485 (×2), 521, 594; ζ = 1/2: 100 (×2), 128 (×2), 140 (×2), 153, 210, 216 (×2), 228, 249, 252, 270 (×2), 279, 320 (×2), 372 (×2), 434 (×2), 457, 482 (×2), 596, 606."], "on_the_method": {"caveats": ["Stability: no mode is imaginary at the wavevectors that were calculated. Between them the interpolation dips to 27i cm⁻¹ in a few modes, which is probably its own error."]}}, "run_times": {"this_calculation": ["The learned potential PET-MAD, relaxation, and finite-displacement phonons in a supercell (216 atoms, 54 displacements): 40 s on 4 vCPUs (Intel Xeon).", "phonopy, phonon spectrum and thermal properties from given force constants (9 atoms): 2 s on 4 vCPUs (Intel Xeon).", "phonopy, phonon dispersion from given force constants (9 atoms): 1 s on 4 vCPUs (Intel Xeon).", "Together these used 2.9 vCPU-minutes."]}}